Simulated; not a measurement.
{"formula": "Ca5SnTe6", "space_group": "C2/m", "property": "Seebeck coefficient against doping and temperature", "of": {"carriers": "holes"}, "method": {"name": "Boltzmann equation at a constant relaxation time, on r²SCAN's bands with spin–orbit coupling and without rVV10", "program": "The DFT code and BoltzTraP2 26.3.1", "known_error": "In our only tests with gaps over 1 eV in r²SCAN, on three oxides and TiCoSb, whose gaps reach 2.2 eV, it fell short of all 14 measured coefficients, typically by a third."}, "notes": ["BoltzTraP2 interpolated the bands from 451 k-points that symmetry leaves distinct, and misses further points near the edges by about 2 meV.", "Each mass is that of one parabolic band with as many holes and the same conductivity or Seebeck coefficient.", "The values without an axis are for grains of all orientations side by side. In so low a symmetry the axes are the conductivity's principal ones, which are found anew at each doping and temperature.", "While one sign of carrier conducts, the coefficient depends on how the relaxation time changes with energy, and not on its length. The second set of values has scattering in proportion to the density of states, which in doped crystals missed measurements by more, nearly always falling short, and sometimes had the wrong sign.", "The highest power factor is sought among the dopings of 10¹⁷ to 10²¹ per cm³ that give the coefficient the carriers' own sign, and leave the Fermi level within 0.5 eV of the gap.", "Doping only moves the Fermi level in the static crystal's bands, which is crude at 10²¹ per cm³. Phonon drag and polarons are left out, and whether the crystal can be so doped or so heated isn't calculated.", "The remaining notes are on the crystal's structure and ground state.", "The gap in r²SCAN+rVV10 is typically 20 to 30% too narrow, by our tests."], "values": {"net_doping_per_cm3": [1e+18, 1e+19, 1e+20, 1e+21], "seebeck_coefficient_microvolt_per_K": {"300 K": [636, 439, 250, 92], "600 K": [722, 524, 327, 135], "900 K": [754, 556, 357, 158]}, "seebeck_coefficient_with_scattering_by_density_of_states_microvolt_per_K": {"300 K": [554, 358, 179, 83], "600 K": [682, 484, 292, 127], "900 K": [737, 539, 343, 157]}, "seebeck_coefficient_by_axis_microvolt_per_K": {"best conducting": {"300 K": [619, 422, 235, 89], "600 K": [716, 518, 322, 133], "900 K": [751, 553, 355, 157]}, "second": {"300 K": [647, 450, 260, 94], "600 K": [726, 527, 330, 133], "900 K": [752, 554, 355, 153]}, "third": {"300 K": [650, 453, 261, 93], "600 K": [727, 529, 331, 141], "900 K": [760, 561, 363, 165]}}, "conductivity_over_relaxation_time_1e18_per_ohm_m_s": {"300 K": [0.015, 0.15, 1.4, 12], "600 K": [0.013, 0.13, 1.3, 12], "900 K": [0.012, 0.12, 1.2, 11]}, "conductivity_over_relaxation_time_by_axis_1e18_per_ohm_m_s": {"best conducting": {"300 K": [0.019, 0.19, 1.8, 14], "600 K": [0.015, 0.15, 1.4, 13], "900 K": [0.013, 0.13, 1.3, 12]}, "second": {"300 K": [0.015, 0.15, 1.4, 13], "600 K": [0.013, 0.13, 1.3, 12], "900 K": [0.012, 0.12, 1.2, 11]}, "third": {"300 K": [0.011, 0.11, 1.1, 9.7], "600 K": [0.01, 0.1, 1.0, 9.6], "900 K": [0.0096, 0.096, 0.95, 9.1]}}, "fermi_level_below_the_valence_band_top_eV": {"300 K": [-0.12, -0.06, 0.0, 0.1], "600 K": [-0.31, -0.19, -0.07, 0.09], "900 K": [-0.51, -0.33, -0.15, 0.06]}, "conductivity_mass_in_electron_masses": {"300 K": [1.9, 1.9, 2.0, 2.3], "600 K": [2.2, 2.2, 2.2, 2.4], "900 K": [2.4, 2.4, 2.4, 2.6]}, "seebeck_mass_in_electron_masses": {"300 K": [3.0, 3.0, 3.2, 3.3], "600 K": [2.9, 2.9, 2.9, 2.6], "900 K": [2.5, 2.5, 2.5, 2.2]}, "highest_power_factor_over_relaxation_time_1e10_W_per_m_K2_s": {"300 K": 12, "600 K": 23, "900 K": 28}, "doping_at_that_power_factor_per_cm3": {"300 K": 5e+20, "600 K": 6e+20, "900 K": 7e+20}, "seebeck_coefficient_at_that_power_factor_microvolt_per_K": {"300 K": 142, "600 K": 173, "900 K": 185}, "gap_of_these_bands_eV": 1.91}, "structure": {"cell": {"a": 7.788, "b": 13.488, "c": 7.787, "beta": 109.47}, "sites": [["Ca", "2a", 0, 0, 0], ["Ca", "4g", 0, 0.3348, 0], ["Ca", "4h", 0, 0.1671, 0.5], ["Sn", "2d", 0, 0.5, 0.5], ["Te", "4i", 0.2492, 0, 0.7496], ["Te", "8j", 0.2495, 0.1669, 0.2494]], "relaxed_in": "r²SCAN+rVV10", "starting_structure": "a calculated one from the Alexandria database"}, "ground_state": {"method": "r²SCAN+rVV10", "program": "dft", "energy_above_hull_meV_per_atom": 19, "magnetic_order": "none"}, "notes_on_the_results": {"notes": ["The bands have a gap of 1.91 eV, against a gap of 1.95 eV without spin–orbit coupling.", "Within 0.3 eV of their top, the valence bands have maxima at a point near k = (0.23, 0, 0.21) (2 valleys) and at Γ (one valley, 0.09 eV lower). Here k is in the reciprocal axes of the conventional cell. Valleys with a barrier of under 15 meV between them count as one."]}, "run_times": {"this_property": ["r²SCAN single point (12 atoms, 3×3×3 k-mesh): 11 s on 4 vCPUs (AMD EPYC).", "r²SCAN single point (12 atoms, 5×5×5 k-mesh): 9 s on 16 vCPUs (AMD EPYC).", "r²SCAN single point with band energies, 2 runs (12 atoms, 3×3×3 k-mesh): 11 s (bands at 51 k-points) and 14 s (bands at 82 k-points) on 16 vCPUs (AMD EPYC).", "r²SCAN single point with band energies (12 atoms, 3×3×3 k-mesh, bands at 11 k-points): 17 s on 4 vCPUs (AMD EPYC).", "r²SCAN+SOC single point with band energies, 4 runs (12 atoms, 3×3×3 k-mesh): from 40 s (bands at 39 k-points) to 1.8 min (bands at 130 k-points) on 16 vCPUs, summing to 4.9 min.", "BoltzTraP2, band interpolation and Boltzmann transport (12 atoms, 11 bands, 451 irreducible k-points): 7 s on 4 vCPUs (AMD EPYC).", "BoltzTraP2, band interpolation and search for valleys (12 atoms, 11 bands, 451 irreducible k-points): 4 s on 4 vCPUs (AMD EPYC).", "Together these used 90 vCPU-minutes."]}}